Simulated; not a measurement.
{"formula": "Ba2AlSbAs", "space_group": "P2_1/m", "property": "electric field gradients and quadrupole couplings", "method": {"name": "r²SCAN+rVV10", "program": "dft", "known_error": "In our tests on 74 crystals, 83 quadrupole couplings of various elements lay typically 10% from the measured ones, and within 25% four times in five, though small ones can be far off."}, "notes": ["The gradients are for atoms at rest. Vzz is the tensor's principal value of largest size. A coupling is the size of eQVzz/h, for the isotope's tabulated quadrupole moment Q (Stone, IAEA, INDC(NDS)-0833, 2021). A site's number counts its element's sites in the structure's order.", "Spin–orbit coupling is left out, which can move the gradients at and beside Sb. In our tests it moved some heavy elements' by next to nothing, and Bi's in Bi₂Se₃ by over half."], "caution": "Some of these results are doubtful; see the notes after them.", "values": {"sites": {"Ba1": {"Vzz_1e21_V_per_m2": 9.96, "asymmetry": 0.24, "isotope": "137Ba", "quadrupole_coupling_size_MHz": 56.9, "highest_NQR_line_MHz": 28.7}, "Ba2": {"Vzz_1e21_V_per_m2": 4.3, "asymmetry": 0.9, "isotope": "137Ba", "quadrupole_coupling_size_MHz": 24.5, "highest_NQR_line_MHz": 13.8}, "Al": {"Vzz_1e21_V_per_m2": -1.83, "asymmetry": 0.05, "isotope": "27Al", "quadrupole_coupling_size_MHz": 6.5, "highest_NQR_line_MHz": 1.95}, "Sb": {"Vzz_1e21_V_per_m2": 14.0, "asymmetry": 0.5, "isotope": "121Sb", "quadrupole_coupling_size_MHz": 184, "highest_NQR_line_MHz": 52.9}, "As": {"Vzz_1e21_V_per_m2": -9.4, "asymmetry": 0.93, "Vzz_axis": "along b", "isotope": "75As", "quadrupole_coupling_size_MHz": 70.7, "highest_NQR_line_MHz": 40.1}}}, "structure": {"cell": {"a": 7.723, "b": 4.564, "c": 10.414, "beta": 107.51}, "sites": [["Ba", "2e", 0.2067, 0.25, 0.3997], ["Ba", "2e", 0.2468, 0.25, 0.9775], ["Al", "2e", 0.5151, 0.25, 0.7372], ["Sb", "2e", 0.6823, 0.25, 0.298], ["As", "2e", 0.8335, 0.25, 0.8258]], "relaxed_in": "r²SCAN+rVV10", "starting_structure": "a calculated one from the Alexandria database"}, "ground_state": {"method": "r²SCAN+rVV10", "program": "dft", "energy_above_hull_meV_per_atom": 121, "magnetic_order": "none"}, "notes_on_the_results": {"notes": ["By Löwdin's projections, As's p orbital along the axis of Vzz holds 1.40 electrons, and the two across it 1.26 each on average. These counts move charge from anions to cations, so they compare only between sites with like neighbours, and to about 0.03 electron. In our tests an imbalance of under 0.2 electron followed the gradient poorly.", "At Ba1, Ba2, Al and Sb, a coarser mesh of k-points may change the gradient by up to a quarter, or by 0.04 × 10²¹ V/m² where it is small.", "Where the asymmetry is near 1, Vzz's sign and axis say little."]}, "run_times": {"this_property": ["r²SCAN+rVV10 single point with electric field gradients, 2 runs (10 atoms): 22 s (1,134 k-points) and 35 s (560 k-points) on 16 vCPUs.", "r²SCAN+rVV10 single point (10 atoms, 270 k-points): 32 s on 16 vCPUs (Intel Xeon).", "Together these used 24 vCPU-minutes."]}}